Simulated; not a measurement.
{"formula": "MnGa2WO8", "space_group": "Cmmm", "property": "lattice thermal conductivity", "of": {"temperature_K": 300}, "method": {"name": "the phonons' Boltzmann equation with three-phonon, four-phonon and isotope scattering but none by spins, and wave-like tunnelling between branches, on forces from r²SCAN+U", "program": "The DFT code, phono3py 4.13 and FourPhonon 1.3, with our own scripts for the force constants", "known_error": "In our test of r²SCAN near 300 K on 44 crystals that are bonded in three dimensions, it lay typically 13% above single crystals' measured values and 50% above polycrystals', and one in ten was off by a factor of 2. None of those was a metal or a magnet, or held hydrogen."}, "notes": ["The crystal is taken as perfectly ordered, and any mixing of its elements on one kind of site, as in a solid solution, would usually lower the conductivity, and greatly if their masses differ widely.", "The conductivity is a mean over directions, for the perfect lattice as it is at 0 K, whether or not that survives to this temperature.", "The force constants were fitted to the forces in 58 randomly displaced supercells, with Born charges found by perturbation theory with PBEsol+U, on the crystal as relaxed in that, with a U of 3.9 eV on Mn and 6.2 eV on W.", "The strongest bonds set the cubic forces' share, which says little of a loosely held atom.", "The carriers' medians are weighted by the heat that each mode carries, and that of the free path needn't be the product of the other two. These medians follow whichever modes still carry the heat, so more scattering can raise them.", "Branches are counted from the lowest at each wavevector.", "The phonons' mesh has 686 wavevectors, and a listed mode's share of the heat is that of all its equivalent wavevectors together. The modes nearest Γ also stand for the longer waves that the mesh misses, so their shares, and those of the lowest frequencies, depend on the mesh. The four-phonon rates are sampled at random, so the lifetime and share of a mode that is scattered mostly that way can be far off.", "Tunnelling between branches is in the conductivity, and is left out of the shares of the heat and of the medians.", "An element's sites are numbered in the order in which the structure lists them.", "The heat capacity and the diffusivity too are the vibrations' alone.", "Wavevectors q are in the reciprocal axes of the conventional cell.", "The values leave out spin–orbit coupling.", "The remaining notes are on the crystal's structure and ground state.", "In our tests on oxides, the gap in r²SCAN with a U missed measured ones by 0.5 eV on average, and was about as often too wide as too narrow.", "r²SCAN+U can choose the wrong magnetic order, or give one to a crystal that really has none."], "structure": {"cell": {"a": 6.316, "b": 6.622, "c": 5.853}, "sites": [["Mn", "2a", 0, 0, 0], ["Ga", "4l", 0, 0.5, 0.242], ["W", "2d", 0, 0, 0.5], ["O", "4g", 0.297, 0, 0], ["O", "4h", 0.3037, 0, 0.5], ["O", "8n", 0, 0.1884, 0.2526]], "relaxed_in": "r²SCAN+U (U = 1.7 eV on Mn and 3 eV on W)", "starting_structure": "a calculated one from the Alexandria database"}, "values": {"conductivity_W_per_m_K": 8.0, "conductivity_by_axis_W_per_m_K": {"a": 8.9, "b": 5.4, "c": 9.7}, "isotopically_pure_conductivity_W_per_m_K": 8.0, "conductivity_in_100_nm_grains_W_per_m_K": 5.8, "conductivity_by_axis_within_one_100_nm_grain_W_per_m_K": {"a": 6.5, "b": 3.8, "c": 7.2}, "frequency_below_which_heat_is_carried_in_100_nm_grains_cm-1": {"50%": 130, "90%": 348}, "percent_of_heat_by_the_lowest_three_branches_in_100_nm_grains": 49, "lattice_thermal_diffusivity_mm2_per_s": 2.7, "isochoric_heat_capacity_MJ_per_m3_K": 2.96, "heat_carriers": {"median_free_path_nm": 16, "median_speed_km_per_s": 3.4, "median_lifetime_ps": 4.1, "percent_of_heat_capacity_that_carries_half_the_heat": 1.4}, "frequency_below_which_heat_is_carried_cm-1": {"50%": 94, "90%": 318}, "percent_of_heat_by_frequency_cm-1": {"0 to 50": 21, "50 to 100": 31, "100 to 150": 17, "150 to 200": 8, "200 to 250": 8, "250 to 300": 4, "300 to 350": 4, "350 to 400": 2, "400 to 450": 1, "over 450": 4}, "percent_of_heat_by_branch": {"1": 18, "2": 25, "3": 18, "4": 5, "5": 3, "6": 2, "7 to 36": 27}, "modes_that_carry_the_most_heat": [{"branch": 1, "at": "q = (0, 1/7, 0)", "equivalent_wavevectors": 2, "frequency_cm-1": 17, "speed_km_per_s": 2.5, "lifetime_ps": 270, "percent_of_heat": 3.7}, {"branch": 3, "at": "q = (0, 0, 1/7)", "equivalent_wavevectors": 2, "frequency_cm-1": 68, "speed_km_per_s": 8.1, "lifetime_ps": 21, "percent_of_heat": 3.7}, {"branch": 3, "at": "q = (1/7, 1/7, 0)", "equivalent_wavevectors": 4, "frequency_cm-1": 71, "speed_km_per_s": 8.2, "lifetime_ps": 14, "percent_of_heat": 3.6}, {"branch": 2, "at": "q = (0, 0, 1/7)", "equivalent_wavevectors": 2, "frequency_cm-1": 35, "speed_km_per_s": 4.2, "lifetime_ps": 69, "percent_of_heat": 3.2}, {"branch": 2, "at": "q = (1/7, 0, 0)", "equivalent_wavevectors": 2, "frequency_cm-1": 32, "speed_km_per_s": 4.0, "lifetime_ps": 64, "percent_of_heat": 2.5}, {"branch": 1, "at": "q = (0, 1/7, 1/7)", "equivalent_wavevectors": 4, "frequency_cm-1": 39, "speed_km_per_s": 3.9, "lifetime_ps": 36, "percent_of_heat": 2.3}, {"branch": 2, "at": "q = (1/7, 0, 1/7)", "equivalent_wavevectors": 4, "frequency_cm-1": 59, "speed_km_per_s": 5.0, "lifetime_ps": 22, "percent_of_heat": 2.3}, {"branch": 2, "at": "q = (0, 1/7, 0)", "equivalent_wavevectors": 2, "frequency_cm-1": 28, "speed_km_per_s": 3.6, "lifetime_ps": 65, "percent_of_heat": 1.9}], "heat_capacity_weighted_anharmonic_linewidth_percent_of_frequency": 2.7, "cubic_forces_at_classical_thermal_displacements_percent_of_harmonic": 13, "four_phonon_percent_of_heat_carrying_phonons_scattering": 19, "tunnelling_percent_of_conductivity": 7}, "ground_state": {"method": "r²SCAN+U", "program": "dft", "energy_above_hull_meV_per_atom": 41, "magnetic_order": "antiferromagnetic"}, "notes_on_the_results": {"notes": ["The forces are those of the antiferromagnetic state that was calculated, at 0 K. Its spins then have less symmetry than the crystal, so the fit averages the force constants over their domains, and misses the harmonic forces by 1.2%. Heat that the spins carry is left out, and so is their scattering of phonons. That scattering would lower the lattice's part, above all where the spins are disordered. In our test at 300 K, MnF₂, MnO and MnTe, and NiO and Fe₂O₃ with a U, came out at 0.7 to 1.4 times their measured conductivities, but Cr₂O₃ at 3.4 times.", "The conductivity would be 28% higher without four-phonon scattering, and unchanged in the relaxation-time approximation.", "Our own correction for the longest sound waves, which phono3py's mesh samples poorly, gives 12% of the conductivity.", "The grains' walls are taken to scatter every phonon. The conductivity in grains includes 0.53 W/(m K) of tunnelling, which was calculated again with the walls' scattering added to the modes' widths. The values by axis within one grain include tunnelling.", "Tunnelling isn't calculated again for the mean values without four-phonon scattering and with one isotope of each element, but is held at 0.53 W/(m K).", "By the fitted force constants, the lowest optical mode at Γ is 85 cm⁻¹, moving the atoms mostly along b, with 41% of its kinetic energy on Mn, 30% on W and 24% on O (12% on O3); and the lowest mode of the waves that double the cell, at q = (1, 0, 1/2), is 27 cm⁻¹, moving the atoms mostly along b, with 50% of its kinetic energy on W and 48% on Ga. Under 40 cm⁻¹ the fit can be off by tens of cm⁻¹, and can hide a weak instability. A mode can be low because its atoms are heavy, so these shares needn't show which atom is held most loosely.", "A separate calculation of its harmonic spectrum, by frozen waves, found no imaginary mode at its own wavevectors."]}, "run_times": {"this_property": ["Drawing of randomly displaced supercells: 2 s on 4 vCPUs (AMD EPYC).", "r²SCAN+U single point, 62 runs (spin-polarised): from 14 s (72 atoms, 2×2×2 k-mesh) to 92 s (120 atoms, 12 k-points) on 16 vCPUs (AMD EPYC), summing to 48 min.", "PBEsol+U single point (24 atoms, 45 k-points, spin-polarised): 18 s on 4 vCPUs (AMD EPYC).", "PBEsol+U single point (24 atoms, 144 k-points, spin-polarised): 14 s on 16 vCPUs (AMD EPYC).", "PBEsol+U relaxation (24 atoms, 45 k-points, spin-polarised, 6 steps): 13 s on 16 vCPUs (AMD EPYC).", "PBEsol+U single point with band energies, 2 runs (24 atoms, 144 k-points, spin-polarised): 16 s (bands at 5 k-points) and 25 s (bands at 95 k-points) on 16 vCPUs (AMD EPYC).", "PBEsol+U DFPT permittivity and Born charges with their ground state (24 atoms, 120 k-points, further k-points of its own for the field's response, spin-polarised): 4.1 min on 16 vCPUs (AMD EPYC).", "phono3py and FourPhonon, phonon Boltzmann transport with three-phonon scattering and randomly sampled four-phonon processes, after a fit of force constants to given forces (12 atoms, 686 three-phonon q-points): 6.6 min on 16 vCPUs (AMD EPYC).", "Together these used 16 vCPU-hours."]}}